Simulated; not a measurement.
{"formula": "Ba2NpRuO6", "space_group": "Fm-3m", "property": "plasma frequency and Fermi velocity", "method": {"name": "r²SCAN+U (U = 1 eV on Np)", "program": "The DFT code and BoltzTraP2 26.3.1", "known_error": "In our tests on 28 metals, its plasma frequencies missed the measured ones by 13% in the median and were mostly too high, most of all in the magnets Fe and FeSn, at 1.7 and 2.6 times the measured."}, "notes": ["BoltzTraP2 interpolated the bands from 145 irreducible k-points. The sums over the Fermi surface are at 300 K, without spin–orbit coupling. The plasma frequency is Drude's, unscreened. All electrons are taken to have one mean free path λ, which isn't calculated. Correlations that make electrons heavier are left out.", "In reality an actinide's 5f bands are much changed by spin–orbit coupling and by correlation, which are left out, so these figures are only a rough guide wherever those bands reach the Fermi level.", "These figures depend on the U, and this method can leave a real Mott insulator metallic.", "These are the figures of the magnetic order that is given, and can change much with that order.", "The remaining notes are on the crystal's structure and ground state.", "The ground state's moments on neptunium are the spins alone, without the orbital moments that spin–orbit coupling brings. The real moments on neptunium, and their order, may be quite different, or they may vanish.", "The magnetic orders were compared without spin–orbit coupling, which is strong on Ru, and can change which is lowest.", "r²SCAN+U can choose the wrong magnetic order, or give one to a crystal that really has none."], "caution": "Some of these results are doubtful; see the notes after them.", "structure": {"cell": {"a": 8.399}, "sites": [["Ba", "8c", 0.25, 0.25, 0.25], ["Np", "4a", 0, 0, 0], ["Ru", "4b", 0.5, 0.5, 0.5], ["O", "24e", 0.2614, 0, 0]], "relaxed_in": "r²SCAN+U (U = 1 eV on Np)", "starting_structure": "a calculated one from the Alexandria database"}, "values": {"plasma_frequency_eV": 1.47, "rms_fermi_velocity_1e5_m_per_s": 2.37, "resistivity_times_mean_free_path_1e-16_ohm_m2": 58.9, "spin_polarisation_of_current_percent": 100}, "ground_state": {"method": "r²SCAN+U", "program": "dft", "energy_above_hull_meV_per_atom": 0, "magnetic_order": "ferrimagnetic"}, "notes_on_the_results": {"notes": ["The mean plasma frequency is 1.47 eV for the majority spin and 0.00 eV for the minority spin, which add in squares. In these sums the two spins have 0.22 and 0.00 states per eV and atom. With one relaxation time, the current's spin polarisation is 100%, in favour of the majority spin.", "In this method it has few carriers, whose number rests on a slight overlap of the bands, so these figures are only rough.", "The remaining notes are on the crystal's structure and ground state.", "The crystal comes out as a metal with its U, which suits insulators: a U favours moments, and an order of charges or orbitals that would open a gap can be missed."]}, "run_times": {"this_property": ["r²SCAN+U single point with band energies, 5 runs (10 atoms, 9×9×9 k-mesh, spin-polarised): from 13 s (bands at 56 k-points) to 33 s (bands at 320 k-points) on 16 vCPUs (Intel Xeon), summing to 1.9 min.", "BoltzTraP2, band interpolation and Boltzmann transport, 3 runs (10 atoms, 3 bands): from 3 s (29 irreducible k-points) to 5 s (56 irreducible k-points) on 4 vCPUs (AMD EPYC), summing to 12 s.", "Together these used 31 vCPU-minutes."]}}